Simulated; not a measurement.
{"formula": "C32H28N2O6S2", "space_group": "P-1", "property": "spin–orbit splittings at the band edges", "method": {"name": "r²SCAN with spin–orbit coupling", "program": "dft", "known_error": "In our tests on 11 semiconductors with no atom heavier than tellurium, r²SCAN's split-off energies were typically 5% under the measured ones (in Carrier and Wei, arXiv:cond-mat/0403409), while its gaps are usually too narrow, and its spin splittings have had only one test against measurement (Sakano et al., arXiv:1205.3005)."}, "notes": ["The bands, and so the gap, were made self-consistent with spin–orbit coupling, with no atom moved.", "The crystal has an inversion, which with time reversal keeps every level twofold, so no band's spins are split.", "Coordinates of k are in the reciprocal axes of the conventional cell.", "The remaining notes are on the crystal's structure and ground state.", "In a crystal of molecules, the gap in r²SCAN+rVV10 was typically 35 to 45% narrower than by G₀W₀ in our tests."], "structure": {"cell": {"a": 7.994, "b": 8.868, "c": 10.65, "alpha": 109.6, "beta": 100.31, "gamma": 103.8}, "sites": [["C", "2i", 0.0284, 0.4179, 0.2454], ["C", "2i", 0.0366, 0.4926, 0.9366], ["C", "2i", 0.0938, 0.5385, 0.1968], ["C", "2i", 0.1191, 0.3501, 0.9048], ["C", "2i", 0.1255, 0.4473, 0.3797], ["C", "2i", 0.1779, 0.6637, 0.9607], ["C", "2i", 0.1861, 0.1105, 0.6482], ["C", "2i", 0.2162, 0.8608, 0.8408], ["C", "2i", 0.2668, 0.5977, 0.4352], ["C", "2i", 0.3137, 0.2381, 0.7862], ["C", "2i", 0.3207, 0.1895, 0.1806], ["C", "2i", 0.3206, 0.1085, 0.272], ["C", "2i", 0.4073, 0.67, 0.5666], ["C", "2i", 0.4083, 0.5905, 0.6605], ["C", "2i", 0.4574, 0.3393, 0.2145], ["C", "2i", 0.4547, 0.1778, 0.3966], ["H", "2i", 0.0562, 0.052, 0.6594], ["H", "2i", 0.0969, 0.3629, 0.4322], ["H", "2i", 0.1273, 0.938, 0.8481], ["H", "2i", 0.1652, 0.1699, 0.5745], ["H", "2i", 0.2146, 0.1373, 0.0841], ["H", "2i", 0.2165, -0.0101, 0.2446], ["H", "2i", 0.2428, 0.0108, 0.6041], ["H", "2i", 0.2523, 0.8368, 0.7436], ["H", "2i", 0.3025, 0.4742, 0.6363], ["H", "2i", 0.338, 0.9274, 0.9273], ["H", "2i", 0.3364, 0.1839, 0.863], ["H", "2i", 0.4431, 0.2982, 0.7763], ["H", "2i", 0.4601, 0.402, 0.1429], ["H", "2i", 0.452, 0.1128, 0.4667], ["O", "2i", 0.0664, 0.2241, 0.9265], ["O", "2i", 0.2457, 0.3776, 0.842], ["O", "2i", 0.3088, 0.7442, 0.0606], ["N", "2i", 0.1295, 0.7032, 0.8489], ["S", "2i", 0.2734, 0.6986, 0.3206]], "relaxed_in": "r²SCAN+rVV10", "starting_structure": "a measured one from the Crystallography Open Database"}, "values": {"r²SCAN_gap_without_the_coupling_eV": 2.44, "r²SCAN_gap_with_the_coupling_eV": 2.44, "valence_top_at": "zone-boundary point k = (0.5, −0.5, 0.5)", "conduction_bottom_at": "near k = (−0.46, 0.08, 0.5)", "valence_spin_splitting_meV": 0, "valence_spin_splitting_coefficient_α_eV_Å": 0, "conduction_spin_splitting_meV": 0, "conduction_spin_splitting_coefficient_α_eV_Å": 0}, "ground_state": {"method": "r²SCAN+rVV10", "program": "dft", "energy_above_hull_meV_per_atom": 206, "magnetic_order": "none"}, "notes_on_the_results": {"notes": ["Without the coupling, neither edge is a threefold level that lies clear of the other bands, so no split-off energy is given.", "The remaining notes are on the crystal's structure and ground state.", "Its volume ends 7% smaller than in the measured structure from which it began. The calculation leaves out thermal and zero-point expansion."]}, "run_times": {"this_property": ["r²SCAN single point, 2 runs (70 atoms): 18 s (18 k-points) and 37 s (72 k-points) on 16 vCPUs (Intel Xeon).", "r²SCAN single point with band energies, 3 runs (70 atoms, 18 k-points): from 14 s (bands at 30 k-points) to 54 s (bands at 82 k-points) on 16 vCPUs (Intel Xeon), summing to 1.7 min.", "r²SCAN+SOC single point with band energies (70 atoms, 18 k-points, with a search for the band edges over many further k-points): 32 s on 16 vCPUs (Intel Xeon).", "Together these used 51 vCPU-minutes."]}}